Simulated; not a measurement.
{"formula": "Pt2RhSb", "space_group": "P4/mmm", "property": "orbital make-up of the electronic states", "method": {"name": "r²SCAN, with Löwdin's projections of the states", "program": "our DFT code", "known_error": "In our tests on 61 crystals, our DFT code and VASP agreed within 0.05 eV on a centre and 1 point on a share nine times in ten, but another choice of orbitals often changes a share by 10 to 60% of itself, and typically moves a centre by 0.1 eV, or by 0.3 for an early metal's d and 0.7 for a metal's p."}, "notes": ["Our DFT code projects the states on free atoms' orbitals, made orthogonal by Löwdin's method, and our own script averages over energy, so counts and shares are approximate.", "A shell's centre is the mean energy of the middle 80% of its filled states, over all its element's atoms, and its marks are the means around their 10% and 90% points. Its count includes its share of the bonds, so a formally empty shell has one too.", "Energies are from the Fermi level, and states are counted down to −12 eV, or −17 for Sb 5s and Sb 5p. A shell may have gaps between its marks, so its centre is a mean and needn't be a level. Weight in a distant band can pull a mark far out, and the centre too.", "Densities of states are of both spins, and are converged to about 5%, except beside narrow peaks and in dips. Those at the Fermi level are averaged over about 0.1 eV, so beside a steep edge they take in its tail.", "The rest of the states lies in shells that aren't named, such as most elements' outer s, or in no orbital, as between the atoms. Most metals' empty p shells aren't projected on, so their neighbours' counts and shares take in part of that weight.", "These states are calculated without spin–orbit coupling, which would split Pt 5d and Sb 5p."], "values": {"filled_shells": {"Pt 5d": {"electrons_per_atom": 9.0, "centre_eV": -3.78, "lower_mark_eV": -6.2, "upper_mark_eV": -1.4}, "Rh 4d": {"electrons_per_atom": 8.4, "centre_eV": -2.69, "lower_mark_eV": -5.6, "upper_mark_eV": -0.9}, "Sb 5s": {"electrons_per_atom": 1.6, "centre_eV": -10.74, "lower_mark_eV": -12.6, "upper_mark_eV": -2.4}, "Sb 5p": {"electrons_per_atom": 3.0, "centre_eV": -6.0, "lower_mark_eV": -7.9, "upper_mark_eV": -2.9}}, "states_at_the_fermi_level_per_eV_per_atom": 0.49, "mean_states_per_eV_per_atom_in_ranges_from_the_fermi_level": {"−1.5 to 0 eV": 0.68, "−0.3 to 0 eV": 0.56, "0 to 0.3 eV": 0.48, "0 to 1.5 eV": 0.61}, "shares_at_the_fermi_level_percent": {"Pt 5d": 51, "Rh 4d": 39, "Sb 5p": 7, "Sb 5s": 1, "the rest": 2}, "states_at_the_fermi_level_per_eV_per_atom_of_its_element": {"Pt 5d": 0.5, "Rh 4d": 0.78, "Sb 5s": 0.021, "Sb 5p": 0.13}}, "structure": {"cell": {"a": 3.949, "c": 4.118}, "sites": [["Pt", "2e", 0, 0.5, 0.5], ["Rh", "1a", 0, 0, 0], ["Sb", "1c", 0.5, 0.5, 0]], "relaxed_in": "r²SCAN", "starting_structure": "a calculated one from the Alexandria database"}, "ground_state": {"method": "r²SCAN", "program": "our DFT code", "energy_above_hull_meV_per_atom": 63, "magnetic_order": "none"}, "notes_on_the_results": {"notes": ["Within 1.5 eV of the Fermi level the density of states, per eV and atom and averaged over about 0.1 eV, is highest (1.55) at the lower end of that range. Within 1.5 eV of the Fermi level it is lowest (0.33) at −0.85 eV."]}, "run_times": {"this_property": ["Our DFT code, r²SCAN single point with density of states (4 atoms, 9×9×9 k-mesh, 4,624-point k-mesh for the density of states): 25 s on 4 vCPUs (AMD EPYC)."]}}